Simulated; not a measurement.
{"formula": "Mn2CoRu", "space_group": "Imm2", "property": "Bader charges", "method": {"name": "r²SCAN, with Bader's analysis of the density", "program": "our DFT code", "known_error": "In our tests on over 100 crystals, our DFT code's and VASP's mean charges of an element differed by 0.01 e in the median, and by about 0.3 e at most, in perchlorates, where our DFT code's match a calculation with all the electrons."}, "notes": ["A Bader charge is not an oxidation state: in a salt it's usually smaller, and in an alloy it also counts how the atoms share the space.", "Our own script averages the atoms' charges, and gives any maximum of the density on a bond between two like atoms of a non-metal or metalloid to those atoms.", "Electrons between the atoms, as in an electride, count as an atom's unless the density has a maximum there.", "The remaining notes are on the crystal's structure and ground state.", "r²SCAN puts the magnetic metals Cr, Fe and Co too low in energy beside many of their compounds, so one that has been made can seem unstable, most of all where that element is among its competing phases.", "A non-collinear magnetic order, of which none was calculated, may be lower.", "r²SCAN can give a metal moments that are too large, or that the real one lacks, and can choose the wrong order.", "r²SCAN's large moments on Mn made several metals' volumes over 5% too large in our tests."], "values": {"mean_charges_e": {"Mn": 0.5, "Co": -0.19, "Ru": -0.81}, "mean_basin_volumes_Å3": {"Mn": 11.2, "Co": 12.4, "Ru": 17.2}}, "structure": {"cell": {"a": 3.065, "b": 4.126, "c": 8.222}, "sites": [["Mn", "2a", 0, 0, 0], ["Mn", "2b", 0, 0.5, 0.2426], ["Co", "2a", 0, 0, 0.4987], ["Ru", "2b", 0, 0.5, 0.757]], "relaxed_in": "r²SCAN", "starting_structure": "a calculated one from the Alexandria database"}, "ground_state": {"method": "r²SCAN", "program": "our DFT code", "energy_above_hull_meV_per_atom": 65, "magnetic_order": "antiferromagnetic"}, "notes_on_the_results": {"notes": ["The remaining notes are on the crystal's structure and ground state.", "The crystal's relaxation began in space group I-4m2 with 4 atoms in the primitive cell, and didn't keep that symmetry."]}, "run_times": {"this_property": ["Our DFT code, r²SCAN single point with Bader charges (8 atoms, 864 k-points, spin-polarised): 20 s on 16 vCPUs (AMD EPYC)."]}}